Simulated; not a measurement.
{"formula": "Pd5AlSe", "space_group": "P4/mmm", "property": "electric field gradients and quadrupole couplings", "method": {"name": "r²SCAN", "program": "dft", "known_error": "In our tests on 74 crystals, 83 quadrupole couplings of various elements lay typically 10% from the measured ones, and within 25% four times in five, though small ones can be far off."}, "notes": ["The gradients are for atoms at rest. Vzz is the tensor's principal value of largest size. A coupling is the size of eQVzz/h, for the isotope's tabulated quadrupole moment Q (Stone, IAEA, INDC(NDS)-0833, 2021). A site's number counts its element's sites in the structure's order."], "caution": "Some of these results are doubtful; see the notes after them.", "values": {"sites": {"Pd1": {"Vzz_1e21_V_per_m2": null}, "Pd2": {"Vzz_1e21_V_per_m2": null}, "Al": {"Vzz_1e21_V_per_m2": -0.44, "asymmetry": 0.0, "Vzz_axis": "along c", "isotope": "27Al", "quadrupole_coupling_size_MHz": 1.58, "highest_NQR_line_MHz": 0.473}, "Se": {"Vzz_1e21_V_per_m2": 4.54, "asymmetry": 0.0}}}, "structure": {"cell": {"a": 3.983, "c": 6.949}, "sites": [["Pd", "1a", 0, 0, 0], ["Pd", "4i", 0, 0.5, 0.2647], ["Al", "1c", 0.5, 0.5, 0], ["Se", "1b", 0, 0, 0.5]], "relaxed_in": "r²SCAN", "starting_structure": "a guess, made by putting other elements into another crystal's structure, and relaxing or resizing it with learned potentials"}, "ground_state": {"method": "r²SCAN", "program": "dft", "energy_above_hull_meV_per_atom": 14, "magnetic_order": "none"}, "notes_on_the_results": {"notes": ["In 10²¹ V/m², Vzz comes out as −0.89 (asymmetry 0.00) at Pd1 and +3.23 (asymmetry 0.21) at Pd2. That isn't given as a value, since it's what is left of large parts that cancel, on which our codes have disagreed.", "By Löwdin's projections, Al's p orbital along the axis of Vzz holds 0.72 electrons, and the two across it 0.67 each on average. These counts move charge from anions to cations, so they compare only between sites with like neighbours, and to about 0.03 electron. In our tests an imbalance of under 0.2 electron followed the gradient poorly.", "At Se, a coarser mesh of k-points may change the gradient by up to a quarter, or by 0.04 × 10²¹ V/m² where it is small."]}, "run_times": {"this_property": ["r²SCAN single point with electric field gradients (7 atoms, 3,584 k-points): 14 s on 16 vCPUs (AMD EPYC).", "r²SCAN single point with electric field gradients (7 atoms, 1,690 k-points): 25 s on 4 vCPUs (AMD EPYC).", "r²SCAN single point (7 atoms, 810 k-points): 15 s on 4 vCPUs (AMD EPYC).", "Together these used 6.4 vCPU-minutes."]}}